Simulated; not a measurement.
{"formula": "Mg2Cu", "space_group": "Fddd", "property": "electric field gradients and quadrupole couplings", "method": {"name": "r²SCAN", "program": "dft", "known_error": "In our tests on 74 crystals, 83 quadrupole couplings of various elements lay typically 10% from the measured ones, and within 25% four times in five, though small ones can be far off."}, "notes": ["The gradients are for atoms at rest. Vzz is the tensor's principal value of largest size. A coupling is the size of eQVzz/h, for the isotope's tabulated quadrupole moment Q (Stone, IAEA, INDC(NDS)-0833, 2021). A site's number counts its element's sites in the structure's order."], "caution": "Some of these results are doubtful; see the notes after them.", "structure": {"origin_choice": 2, "cell": {"a": 5.199, "b": 8.986, "c": 18.229}, "sites": [["Mg", "16f", 0.125, 0.2903, 0.125], ["Mg", "16g", 0.125, 0.125, 0.5413], ["Cu", "16g", 0.125, 0.125, 0.2516]], "relaxed_in": "r²SCAN", "starting_structure": "a measured one from the Crystallography Open Database"}, "values": {"sites": {"Mg1": {"Vzz_1e21_V_per_m2": -1.73, "asymmetry": 0.43, "isotope": "25Mg", "quadrupole_coupling_size_MHz": 8.32, "highest_NQR_line_MHz": 2.42}, "Mg2": {"Vzz_1e21_V_per_m2": -1.4, "asymmetry": 0.64, "isotope": "25Mg", "quadrupole_coupling_size_MHz": 6.74, "highest_NQR_line_MHz": 1.89}, "Cu": {"Vzz_1e21_V_per_m2": -3.31, "asymmetry": 0.09, "Vzz_axis": "towards a neighbouring Cu", "isotope": "63Cu", "quadrupole_coupling_size_MHz": 17.6, "highest_NQR_line_MHz": 8.81}}}, "ground_state": {"method": "r²SCAN", "program": "dft", "energy_above_hull_meV_per_atom": 0, "magnetic_order": "none"}, "notes_on_the_results": {"notes": ["By Löwdin's projections, Cu's d orbitals hold 9.85 electrons, and dxy + dx²−y² − (dxz + dyz)/2 − dz² is +0.02, with z along the axis of Vzz. These counts move charge from anions to cations, so they compare only between sites with like neighbours, and to about 0.03 electron. A positive imbalance makes Vzz more positive, but uneven p orbitals, which aren't counted, often outweigh it.", "At Mg1 and Mg2, a coarser mesh of k-points may change the gradient by up to a quarter, or by 0.04 × 10²¹ V/m² where it is small."]}, "run_times": {"this_property": ["r²SCAN single point with electric field gradients, 2 runs (12 atoms): 16 s (448 k-points) and 19 s (864 k-points) on 16 vCPUs (Intel Xeon).", "r²SCAN single point (12 atoms, 448 k-points): 8 s on 16 vCPUs (AMD EPYC).", "Together these used 11 vCPU-minutes."]}}